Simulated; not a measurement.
{"formula": "Ba2InO3I", "space_group": "P4/nmm", "property": "effective masses", "method": {"name": "r²SCAN+rVV10 without spin–orbit coupling or phonons, as the bare bands' conductivity masses, averaged over each edge's carriers at 300 K", "program": "The DFT code and BoltzTraP2 26.3.1", "known_error": "In our tests against HSE06 with spin–orbit coupling, r²SCAN's mean masses were 8% off for the electrons of 12 semiconductors and 13% off for the holes of nine, which were mostly too light."}, "notes": ["A carrier's mass is the harmonic mean over directions.", "The distance to the next band is the least at one k-point, among the states within 0.1 eV of the edge.", "Spin–orbit coupling on its heavy atoms can change the masses markedly.", "Values are capped at 50 mₑ. A heavier mass is only rough, and the interpolation's noise can make it far too light.", "The remaining notes are on the crystal's structure and ground state.", "The gap of an oxide of Zn, Cd, In or tetravalent Sn in r²SCAN+rVV10 is often half the real one.", "With spin–orbit coupling a gap in r²SCAN+rVV10 is usually too narrow, so it needn't be nearer the real one than the gap without."], "values": {"electron_mass_mₑ": 0.39, "electron_masses_by_direction_mₑ": {"in the ab plane": 0.32, "along c": 0.64}, "electron_density_of_states_mass_mₑ": 0.39, "effective_density_of_conduction_states_at_300_K_per_cm3": 6e+18, "conduction_bottom_at": "Γ", "distance_to_the_next_conduction_band_eV": 0.15, "hole_mass_mₑ": 1.6, "hole_masses_by_direction_mₑ": {"in the ab plane": 1.1, "along c": "over 50"}, "hole_density_of_states_mass_mₑ": 3.3, "effective_density_of_valence_states_at_300_K_per_cm3": 1.5e+20, "valence_top_at": "Z", "distance_to_the_next_valence_band_eV": 0.0}, "structure": {"origin_choice": 2, "cell": {"a": 4.26, "c": 16.757}, "sites": [["Ba", "2c", 0.25, 0.25, 0.0845], ["Ba", "2c", 0.25, 0.25, 0.3116], ["In", "2c", 0.25, 0.25, 0.8096], ["O", "2c", 0.25, 0.25, 0.9338], ["O", "4f", 0.75, 0.25, 0.2104], ["I", "2c", 0.25, 0.25, 0.5869]], "relaxed_in": "r²SCAN+rVV10", "starting_structure": "a calculated one, made by putting other elements into a structure from the Materials Project or the Crystallography Open Database and relaxing it with the learned potential PET-OMat"}, "ground_state": {"method": "r²SCAN+rVV10", "program": "dft", "energy_above_hull_meV_per_atom": 0, "magnetic_order": "none"}, "notes_on_the_results": {"notes": ["The valence band comes within 0.02 eV of its top at Γ too.", "Holes, whose edge lies at Z: 1.07 mₑ in the ab plane and 54 along c, with a harmonic mean of 1.59. Their band comes within 0.02 eV of that edge at Γ, where the gap counts as direct. Their density-of-states mass, with all bands and valleys, is 3.35 mₑ. Two bands meet at the edge, to within 5 meV."]}, "run_times": {"this_property": ["r²SCAN+rVV10 single point with band energies (14 atoms, 32 k-points, bands at 30 k-points): 45 s on 4 vCPUs (Intel Xeon).", "r²SCAN+rVV10 single point with band energies, 5 runs (14 atoms, 32 k-points): from 7 s (bands at 38 k-points) to 26 s (bands at 320 k-points) on 16 vCPUs (AMD EPYC), summing to 73 s.", "BoltzTraP2, band interpolation and Boltzmann transport (14 atoms, 7 bands, 305 irreducible k-points): 9 s on 4 vCPUs (Intel Xeon).", "Together these used 23 vCPU-minutes."]}}